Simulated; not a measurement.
{"formula": "Y2Ag2Al3", "space_group": "C2/m", "property": "optical response and colour of a metal", "method": {"name": "r²SCAN", "program": "dft", "known_error": "In our tests on 21 metals, its reflectance near 633 nm missed the measured one by 4 percentage points in the median, but by 19 to 28 in copper, TiN and AuAl₂, and in an earlier test by 38 in VN."}, "notes": ["The spectrum is that of independent particles, without local fields or spin–orbit coupling. The free electrons' damping isn't calculated, but taken as 0.1 eV. The transitions between bands are smeared by 0.1 eV, and their lifetimes, which would smooth peaks and dips, are left out.", "A reflectance is a flat surface's at normal incidence, and the colour is that of its mirror reflection in daylight. They and ε are means over polarisations. The film is free-standing and has that mean ε, and the sunlight is AM1.5G. The sphere is far smaller than the wavelength, and a value for a range is a mean over photon energy.", "r²SCAN puts the filled d bands of Ag too high, so any transitions from them begin too low, in a true metal by some tenths of an eV.", "The lowest plasmon is taken as the first energy at which ε₁ rises through zero with an ε₂ under 2, or under 5 if that zero is sharp. The strongest peak of energy loss can lie far higher. Over 8 eV ε₁ often grazes zero, so the plasmon can be many eV wide, and another zero could have counted. Its energy hasn't been tested against measurement."], "structure": {"cell": {"a": 10.618, "b": 4.394, "c": 6.797, "beta": 115.23}, "sites": [["Y", "4i", 0.3507, 0, 0.2233], ["Ag", "4i", 0.3554, 0, 0.7593], ["Al", "2a", 0, 0, 0], ["Al", "4i", 0.1006, 0, 0.4311]], "relaxed_in": "r²SCAN", "starting_structure": "a calculated one from the Alexandria database"}, "values": {"unscreened_plasma_energy_of_free_electrons_eV": 3.5, "least_unscreened_plasma_energy_over_polarisations_eV": 2.97, "polarisation_of_plasmon_and_onset": "in the direction in which the crystal conducts best", "lowest_plasmon_eV": 13.42, "interband_onset_eV": null, "reflectance_percent": {"450 nm": 50, "550 nm": 51, "633 nm": 55, "650 nm": 56}, "permittivity_at_633_nm": {"ε1": -4.2, "ε2": 17}, "interband_ε2": {"0.5 eV": 57, "0.75 eV": 51, "1 eV": 40, "1.25 eV": 31, "1.5 eV": 22, "2 eV": 16, "3 eV": 12, "5 eV": 7.0}, "plasmonic_quality_−ε1/ε2_at_633_nm": 0.25, "colour_CIELAB": {"L*": 77, "a*": 2, "b*": 2, "C*": 3}, "sunlight_absorbed_by_an_opaque_piece_percent": 41, "daylight_through_a_10_nm_film_percent": 30, "width_of_hyperbolic_range_eV": 0.0, "absorption_of_a_small_sphere_in_water_um2_per_um3": {"400 to 700 nm": 18, "700 to 1350 nm": 5.9}, "mean_interband_ε2_from_800_to_2500_nm": 40}, "ground_state": {"method": "r²SCAN", "program": "dft", "energy_above_hull_meV_per_atom": 52, "magnetic_order": "none"}, "notes_on_the_results": {"notes": ["The free electrons' plasma energy is 3.50 eV (3.9 at 8° from a, 3.6 along b and 3.0 nearly perpendicular to the ab plane). The plasmon is given for light polarised in the direction in which the crystal conducts best. That polarisation's ε₁ first rises through zero at 2.16 eV, but with an ε₂ of 12 that is too damped to count as a plasmon. The lowest zero that is sharp, or has little loss, is the plasmon at 13.42 eV.", "For light polarised in the direction in which the crystal conducts best, the ε₂ of the transitions between bands is already over 1 at 0.3 eV, the lowest energy that is looked at, so no onset is given. A clear window, in which it stays under 1 just above the plasmon, is looked for only where the plasmon lies under 5 eV.", "At 633 nm, by axis, ε is −12 + 21i at 49° from a, −3.3 + 16i along b and 2.2 + 13i at 24° from c. Depending on the polarisation, the reflectance runs from 44 to 66%, a contrast of 22 points.", "The absorption of a small sphere of it in water has no strong, clear peak between 0.5 and 5 eV, but rises to 75 μm² per μm³ by 5 eV. The sphere's plasmon needs ε₁ near −3.5 and a small ε₂.", "From 1.71 eV to 4.00 eV, ε₁ is negative for one polarisation and positive for another, and that is the widest of several such stretches. But to count as hyperbolic it has to be larger in size than ε₂ in both, and no such range is 0.05 eV wide. Within that stretch it comes nearest at 2.28 eV, where ε is −9.2 + 14i at 55° from a and 4.7 + 14i at 30° from c."]}, "run_times": {"this_property": ["r²SCAN single point with independent-particle optics (7 atoms, 480 k-points, 240-point k-mesh for the optics, 87 bands, k·p interpolation between the k-points): 74 s on 4 vCPUs (AMD EPYC)."]}}